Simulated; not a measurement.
{"material": "A free film of tetragonal (P4₂/nmc) HfO2 with (112) faces, 8 layers of cations thick, at its crystal's own lattice, with 3 × (O replaced by 2 F) on each face of the cell", "series": ["A free film of tetragonal (P4₂/nmc) HfO2 with (112) faces, 8 layers of cations thick, at its crystal's own lattice, with both faces ended alike. What changes is the ending.", "A free film of HfO2 with faces that come from the fluorite cube's {110}, 8 layers of cations thick, at its crystal's own lattice, with 3 × (O replaced by 2 F) on each face of the cell. What changes is the phase and its face.", "A free film of tetragonal (P4₂/nmc) HfO2 with (112) faces, 8 layers of cations thick, at its crystal's own lattice, with n × (O replaced by 2 F) on each face of the cell. What changes is the number n.", "A free film of a compound in the phase tetragonal (P4₂/nmc) with (112) faces, 8 layers of cations thick, at its crystal's own lattice, with 3 × (O replaced by 2 F) on each face of the cell. What changes is the compound."], "method": "Plane-wave PAW DFT in VASP 6.6.1, with static nuclei and a 600 eV cutoff, on a neutral periodic film of Hf16O26F12 with 14 Å of vacuum and a dipole correction. It was cut from the crystal's r²SCAN+rVV10 structure (indexed on a cell of 3.565, 3.565 and 5.157 Å at 90.0°, 90.0° and 90.0°), with a face of 5.042 × 7.212 Å at 90.0°. Energies are on a 2×1 k-mesh that is shifted off Γ. Levels are on a 2×2 one with Γ, which can miss a band's edge, and so are HSE06's energies, as differences from r²SCAN+rVV10's. One-shot HSE06 is HSE06's energy and levels on r²SCAN+rVV10's orbitals, without self-consistency. There is no vibrational energy, substrate or electrode. The learned potential PET-MAD, with an electrostatic term of ours, relaxed 949 arrangements of a face on 2 cuts of the crystal, with the inside held, and then 71 whole films. It also relaxed 4 starts made from the forms that like films take at another thickness or strain, in a smaller cell or in a like compound. With steps from PET-MAD, r²SCAN+rVV10 relaxed 6 structures, and this is the lowest that keeps the phase. The others ended +0.05, -0.07, -0.13, +0.19 and +0.83 eV from it. One that only DFT keeps may have little or no barrier against leaving its phase. No larger cell was searched, and no other phase unless this film or a like one fell into it. Every atom was free, with no symmetry. The other functionals' values are single points on that structure and on its crystal's. By our own marks, a film keeps its phase if at most a twentieth of its middle layers' bonds break, as few are new, and as vectors they lie within 0.3 Å of the crystal's on average, and keep 40% of the differences between their lengths. A bond that moves by over 1.2 Å counts as broken.", "known_errors": ["We have no measured energy for this sort of ending.", "The crystals' ionisation energies in HSE06, one-shot or self-consistent, against 9 from photoemission on oxides and GaN: 7% off on average (our mark is 10%), and 3 are too large in size; the changes between them are 71% off (mark 50%), and 24 of 27 go the right way. This missed our marks.", "A search with twice the effort, from another seed, found a lower form, by over 0.02 J/m², in 3 of 34 films with an ending or moved ions that keep their phase. The largest gain was 0.09 J/m², or 8% of their mean surface energy.", "The records give the forms so found, but a film with no such start may have missed as much.", "In PBEsol, Quantum ESPRESSO's energies for each area differ from VASP's by 1.1% on average, in 82 of our bare films.", "On average over the 348 of our bare HfO2 films that had both, one-shot HSE06 differs from self-consistent HSE06 by 0.3% in the energy for each area, +0.05 eV (+0.6%) in the ionisation energy and +0.13 eV (+2.5%) in the gap.", "Another code, our DFT code, with its own PAW files, puts the polar, antipolar and tetragonal crystals' r²SCAN+rVV10 energies over the monoclinic's within 2.1 meV per cation of VASP's, and within 3.5%."], "doubts": ["It was cut through a plane of cations, which left at least one face grooved or stepped, with its outer plane only partly filled. Its layers here are equal groups of cations in order of their heights as cut, and one may span two planes.", "Some of these results are doubtful; see the notes after them."], "thickness_at_the_crystal's_density_nm": 1.44, "r²SCAN+rVV10_phase": "Of the 96 bonds that its middle has as cut, it has broken 4, and it has made 0 new. As vectors they lie 0.24 Å from the crystal's, and have 116% of the differences between their lengths. The coordination there is 6.4. So it keeps its phase. It is only metastable, as another film that was found lies 0.13 eV a cell (8 meV per cation) lower in r²SCAN+rVV10, at the same lattice. Of the 96 bonds that that one's middle has as cut, it has broken 8, and it has made 0 new. As vectors they lie 0.35 Å from the crystal's, and have 124% of the differences between their lengths. The coordination there is 6.3. So it narrowly fails our marks, and is counted as having left its phase, though it may only be a distorted form of that. Of the compound's crystals that we calculated, each turned and strained to fit, the nearest to its middle is tetragonal (P4₂/nmc), with the atoms a root-mean-square 0.31 Å off, and the next is cubic P-43m (the rhombohedral R3m phase before any strain), at 0.37 Å. That is no close fit.", "energies": {"about": "The film's energy over that of its crystal and the gases, for the area of its two faces, so it's their mean. The cell takes up 12 HF and gives off 6 H2O, as free molecules at 0 K.", "surface_energy_J_per_m2": {"r²SCAN+rVV10": -1.154, "r²SCAN": -1.358, "PBEsol": -1.111, "LDA": -1.177, "one-shot HSE06": -1.228}, "the_compound's_usual_phase": "monoclinic (P2₁/c)", "the_film's_energy_over_that_phase's_crystal_and_the_gases_meV_per_cation": {"r²SCAN+rVV10": -199.7, "r²SCAN": -237.7, "PBEsol": -180.5, "LDA": -219.5, "one-shot HSE06": -192.9}, "its_own_crystal's_part_of_that_meV_per_cation": {"r²SCAN+rVV10": 127.8, "r²SCAN": 147.5, "PBEsol": 134.8, "LDA": 114.6, "one-shot HSE06": 155.5}, "coverage": "8.25 × (O replaced by 2 F) per nm²", "energy_of_the_change_from_the_bare_film_eV": {"for": "each (O replaced by 2 F)", "r²SCAN+rVV10": -2.453, "r²SCAN": -2.415, "PBEsol": -2.13, "LDA": -2.338, "one-shot HSE06": -2.21, "methods_agree_on_the_sign": "yes"}}, "r²SCAN+rVV10_stress": {"about": "The film's stress beyond its crystal's, as the mean of its two faces. It's positive where a face would shrink, and x is along the cell's first axis.", "surface_stress_N_per_m": {"xx": -0.18, "yy": 1.38, "xy": 0.71}}, "levels_eV": {"the_top's_vacuum_over_the_bottom's": {"r²SCAN+rVV10": 0.0, "r²SCAN": 0.0, "PBEsol": 0.0, "LDA": 0.0}, "about_the_edges": "Against the vacuum beside each face. The film's own edges are its last filled and first empty levels, wherever in the film they lie. The crystal's edges are those of the bulk, placed by the mean potential at the middle layers' cations, so they leave out surface states and confinement.", "the_film's_own_edges": {"r²SCAN+rVV10": {"top": {"ionisation_energy": 9.3, "electron_affinity": 4.17}, "bottom": {"ionisation_energy": 9.31, "electron_affinity": 4.17}, "gap": 5.13}, "one-shot HSE06": {"top": {"ionisation_energy": 10.03, "electron_affinity": 3.64}, "bottom": {"ionisation_energy": 10.03, "electron_affinity": 3.65}, "gap": 6.38}}, "the_crystal's_edges": {"r²SCAN+rVV10": {"top": {"ionisation_energy": 9.26, "electron_affinity": 4.09}, "bottom": {"ionisation_energy": 9.26, "electron_affinity": 4.09}, "gap": 5.17}, "one-shot HSE06": {"top": {"ionisation_energy": 9.97, "electron_affinity": 3.63}, "bottom": {"ionisation_energy": 9.97, "electron_affinity": 3.63}, "gap": 6.35}}, "change_in_the_crystal's_ionisation_energy_from_the_bare_film_as_the_faces'_mean": {"r²SCAN+rVV10": 3.0, "one-shot HSE06": 3.0, "methods_agree_on_the_sign": "yes"}, "a_triplet's_energy_over_this_state_in_r²SCAN+rVV10": "about 5.4. "}, "r²SCAN+rVV10_structure": {"about": "Coordinations are Hoppe's effective ones, with their weighted bond lengths. An anion's charge is Bader's, with its hydrogens'. A face's anions are those down to 1.2 Å under its outer layer of cations.", "space_group_within_0.05_A": "P-1", "its_cut_leaves_two_like_faces": true, "the_crystal": {"coordination": 6.8, "bond_A": 2.143, "bader_charge_e": 2.67, "anions": ["8 O on 4 cations at 2.21 Å, -1.34 e"]}, "layers_of_cations_from_the_top": {"coordination": [6.4, 6.5, 6.5, 6.4, 6.4, 6.5, 6.5, 6.4], "bond_A": [2.075, 2.106, 2.133, 2.12, 2.12, 2.133, 2.106, 2.075], "bader_charge_e": [2.75, 2.71, 2.67, 2.66, 2.66, 2.67, 2.71, 2.75]}, "each_face's_anions_and_any_foreign_ones_inside": {"top": ["1 F on 1 cation at 1.88 Å, -0.65 e", "5 F on 2 cations at 2.12 Å, -0.74 e", "1 O on 3 cations at 2.07 Å, -1.29 e", "2 O on 4 cations at 2.18 Å, -1.32 e"], "bottom": ["1 F on 1 cation at 1.88 Å, -0.65 e", "5 F on 2 cations at 2.12 Å, -0.74 e", "1 O on 3 cations at 2.07 Å, -1.29 e", "2 O on 4 cations at 2.18 Å, -1.32 e"]}, "cell_A": [[5.042, 0.0, 0.0], [0.0, 7.212, 0.0], [0.0, 0.0, 32.2]], "fractional_positions": {"F": "0.4093 0.5853 0.7827; 0.8196 0.4334 0.7331; 0.2256 0.8257 0.7247; 0.2947 0.3318 0.7212; 0.7297 0.8190 0.7194; 0.6577 0.1808 0.6738; 0.3418 0.4546 0.3262; 0.2693 0.8166 0.2806; 0.7046 0.3037 0.2788; 0.7733 0.8095 0.2753; 0.1799 0.2022 0.2668; 0.5905 0.0500 0.2173", "Hf": "0.4813 0.5954 0.7255; 0.0017 0.3368 0.6760; 0.9837 0.8149 0.6682; 0.4383 0.0892 0.6160; 0.4688 0.5782 0.6142; 0.9633 0.3173 0.5591; 0.9854 0.8283 0.5537; 0.4838 0.5654 0.5035; 0.5162 0.0697 0.4964; 0.0143 0.8071 0.4463; 0.0363 0.3183 0.4409; 0.5308 0.0572 0.3857; 0.5611 0.5462 0.3839; 0.0157 0.8205 0.3318; 0.9977 0.2987 0.3240; 0.5180 0.0400 0.2745", "O": "0.2344 0.5899 0.6742; 0.7359 0.5548 0.6632; 0.1447 0.0715 0.6619; 0.6629 0.8653 0.6296; 0.1810 0.3614 0.6186; 0.1773 0.7904 0.6097; 0.6629 0.3157 0.6010; 0.2017 0.0909 0.5650; 0.7023 0.6253 0.5633; 0.7151 0.0419 0.5518; 0.2070 0.5476 0.5497; 0.2498 0.8471 0.5061; 0.7448 0.3486 0.5059; 0.2562 0.2870 0.4940; 0.7502 0.7881 0.4939; 0.7934 0.0877 0.4503; 0.2847 0.5935 0.4482; 0.2981 0.0098 0.4367; 0.7981 0.5447 0.4349; 0.3367 0.3196 0.3990; 0.8222 0.8451 0.3902; 0.8187 0.2739 0.3814; 0.3366 0.7701 0.3703; 0.8548 0.5639 0.3381; 0.2636 0.0806 0.3368; 0.7652 0.0457 0.3258"}}, "notes_on_the_results": {"doubts": ["It lies on another cut of the crystal than the one that breaks the fewest bonds, on which it ended higher or left its phase. Like films may lie on either cut, and a difference between them can be mainly due to that.", "The bare film that its change counts from lies on another cut of the crystal, so that change includes rearranging the film from one cut to the other.", "The bare film that its change counts from is only metastable, 0.30 J/m² over one that has left the phase, in r²SCAN+rVV10.", "No barrier towards the lower film was calculated, so this one may only rest on a shoulder on the way there."]}, "run_times": ["a crystal's r²SCAN+rVV10 relaxation in VASP, with steps from PET-MAD, 6 runs (12 atoms): 264 to 519 s each on 8 vCPUs (AMD EPYC).", "a search of the faces with the learned potential PET-MAD, 6 runs (48 to 54 atoms): 199 to 522 s each on 16 vCPUs (AMD EPYC, Intel Xeon).", "a film's r²SCAN+rVV10 relaxation in VASP, with steps from PET-MAD, 18 runs (48 to 54 atoms): 359 to 2,227 s each on 16 vCPUs (AMD EPYC, Intel Xeon).", "relaxations with the learned potential PET-MAD, 7 runs (48 to 54 atoms): 47 to 169 s each on 8 vCPUs (AMD EPYC, Intel Xeon).", "a film's single points in VASP, in r²SCAN+rVV10, r²SCAN, PBEsol and the LDA, with Bader's charges by critic2, 2 runs (48 to 54 atoms): 530 to 652 s each on 16 vCPUs (AMD EPYC, Intel Xeon).", "a film's r²SCAN+rVV10 single point in VASP, as a triplet (54 atoms): 938 s on 16 vCPUs (Intel Xeon).", "a film's one-shot HSE06 single point in VASP, after one in r²SCAN+rVV10, 2 runs (48 to 54 atoms): 748 to 767 s each on 16 vCPUs (AMD EPYC, Intel Xeon).", "a crystal's single points in VASP, in r²SCAN+rVV10, r²SCAN, PBEsol and the LDA, with Bader's charges by critic2, 2 runs (12 atoms): 172 to 288 s each on 8 vCPUs (AMD EPYC, Intel Xeon).", "a crystal's one-shot HSE06 single point in VASP, after one in r²SCAN+rVV10, 3 runs (12 atoms): 135 to 157 s each on 8 vCPUs (AMD EPYC).", "a crystal's r²SCAN+rVV10 relaxation in VASP, with steps from PET-MAD, 3 runs (12 to 24 atoms): 415 to 482 s each on 16 vCPUs (AMD EPYC).", "a crystal's single points in VASP, in r²SCAN+rVV10, r²SCAN, PBEsol and the LDA, with Bader's charges by critic2 (12 atoms): 176 s on 16 vCPUs (AMD EPYC).", "a film's HSE06 single point in VASP, after one in r²SCAN+rVV10 (48 atoms): 4,043 s on 32 vCPUs (AMD EPYC).", "a crystal's HSE06 single point in VASP, after one in r²SCAN+rVV10 (12 atoms): 984 s on 32 vCPUs (AMD EPYC).", "a molecule's r²SCAN+rVV10 relaxation in VASP, and its single points in the other functionals, 2 runs (2 to 3 atoms): 457 to 496 s each on 16 vCPUs (AMD EPYC)."]}